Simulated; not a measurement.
{"formula": "BiSbTe3", "space_group": "P2/m", "property": "a dopant's or impurity's charge states, levels and formation energy", "of": {"defect": "Li on Sb's site"}, "series": ["Guests on Sb's site in BiSbTe3 (P2/m)", "Li on Sb's site in different crystals"], "results": {"r²SCAN+rVV10": {"method": {"name": "r²SCAN+rVV10 supercell at one k-point, searched from several starting structures in PBEsol, corrected for its size, and set against HSE06's band edges, with the energies of the states that are stable or nearly so from a larger supercell of 100 atoms at four k-points", "program": "VASP 6.6.1 for the supercells and the alignment of the band edges, and our DFT code for the host's permittivities, gap in HSE06 and competing phases, with our own scripts for the search, the relaxations and the size correction", "known_error": "As it's run here, against 16 measured levels of s and p elements on a site (12 in Si or Ge), this method was 0.09 eV off on average, or 7% of the gap (34% at worst), where guessing mid-gap is 31% off. That passed our mark. It gave no value for 2 more. For impurities of all sorts it missed our pass mark in Ge, since it lacked over a fifth of the levels and it often mistook the change from one guest to another: 29 levels were 24% of the gap off on average, and mostly too high. The tests of the method as it's run here weren't blind: the calculation, and our rules for which values count, were refined after results on those cases had been seen, though nothing was fitted to them. Formation energies were checked only for 8 interstitial 3d metals in Si, and were 0.43 eV (16%) from measured ones on average, and mostly too low.", "formation_energies": "They are VASP's, all raised by 0.02 eV, which is our DFT code's difference from it on single points at a charge of −2, each with its own elements. That is because VASP's PAW files here are lighter."}, "values": {"host_band_gap_in_HSE06_eV": 0.6, "stable_charges": [0, -1, -2], "further_charges_may_be_stable": true, "transition_levels": [{"charges": "0/-1", "rests_on": "a hydrogen-like model with r²SCAN's band mass", "above_valence_band_eV": 0.0, "below_conduction_band_eV": 0.6, "kind": "shallow acceptor"}, {"charges": "-1/-2", "rests_on": "a hydrogen-like model with r²SCAN's band mass", "above_valence_band_eV": 0.0, "below_conduction_band_eV": 0.6, "kind": "shallow acceptor"}], "formation_energy_with_fermi_level_at_valence_band_top_eV": {"0": 0.64, "-1": 0.64, "-2": 0.64}, "formation_energy_with_fermi_level_in_mid_gap_eV": 0.04, "growth_for_these_energies": {"favours_the_defect": "most", "chemical_potentials_from_elements_at_0_K_eV": {"Li": -1.77, "Sb": -0.33}, "in_equilibrium_with": ["elemental Te", "solid Sb₂Te₃ from the Materials Project", "solid Li₂Te from the Materials Project"]}}, "bader_charges": {"method": "Bader's partition of r²SCAN+rVV10's density in our DFT code, on VASP's structures and spins, in units of e. They are usually much smaller than formal charges.", "by_the_cell's_charge": {"−2": {"guest": 0.89, "atom_that_it_replaces": 0.6, "nearest_neighbours": [{"element": "Te", "count": 6, "mean_charge": -0.64, "in_the_perfect_crystal": -0.48}]}}}, "second_code": {"method": "Our DFT code repeated the stable states in r²SCAN+rVV10 as single points on VASP's structures and spins, with its own PAW files and its own energies of the elements. It then searched each for a lower electronic state, with the spin free and the atoms held. The structures, the band edges, any change in a larger supercell and any hydrogen-like estimate are taken from the first calculation, so those aren't checked.", "formation_energy_from_the_elements_in_mid_gap": {"VASP_eV": -1.42, "dft_eV": -1.4, "difference_as_percent": 1.3}, "search_by_charge": {"−2": "It found no state more than 0.05 eV lower."}}}, "HSE06": {"method": {"name": "HSE06 supercell at one k-point, with the atoms relaxed from where r²SCAN+rVV10 left them after a search in PBEsol, and corrected for its size, with r²SCAN+rVV10's changes of energy in a larger supercell of 100 atoms at four k-points", "program": "Our DFT code, after the semilocal runs in VASP 6.6.1, with our own scripts for the search, the relaxations and the size correction", "known_error": "As it's run here, against 18 measured levels of s and p elements on a site (13 in Si or Ge), this method was 0.08 eV off on average, or 9% of the gap (36% at worst), and mostly too high, where guessing mid-gap is 32% off. That passed our mark. For impurities of all sorts it missed our pass mark in Ge, since it lacked over a fifth of the levels and it often mistook the change from one guest to another: 30 levels were 24% of the gap off on average, and mostly too high. The tests of the method as it's run here weren't blind: the calculation, and our rules for which values count, were refined after results on those cases had been seen, though nothing was fitted to them."}, "values": {"host_band_gap_eV": 0.63, "stable_charges": [0, -1, -2], "further_charges_may_be_stable": true, "transition_levels": [{"charges": "0/-1", "rests_on": "a hydrogen-like model with r²SCAN's band mass", "above_valence_band_eV": 0.0, "below_conduction_band_eV": 0.63, "kind": "shallow acceptor"}, {"charges": "-1/-2", "rests_on": "a hydrogen-like model with r²SCAN's band mass", "above_valence_band_eV": 0.0, "below_conduction_band_eV": 0.63, "kind": "shallow acceptor"}]}, "second_code": {"method": "For a random sample, VASP repeated this study in HSE06 with its own PAW files, from the same structures of r²SCAN's, which it relaxed. It shares the host's gap, the step from the supercell's k-point to the valence-band top, the permittivity and r²SCAN's changes in a larger supercell. It tried only the spins that r²SCAN had, and made no search for a lower state.", "formation_energy_from_the_elements_in_mid_gap": {"dft_eV": -1.44, "VASP_eV": -1.4, "difference_as_percent": 2.6}, "result": "Neither code has a settled deep level."}}, "DD-RSH-CAM": {"method": {"name": "DD-RSH-CAM supercell at one k-point, with the atoms relaxed from where r²SCAN+rVV10 left them after a search in PBEsol, and corrected for its size, with r²SCAN+rVV10's changes of energy in a larger supercell of 100 atoms at four k-points", "program": "Our DFT code, after the semilocal runs in VASP 6.6.1, with our own scripts for the search, the relaxations and the size correction", "known_error": "As it's run here, against 16 measured levels of s and p elements on a site (13 in Si or Ge), this method was 0.10 eV off on average, or 10% of the gap (42% at worst), and mostly too high, where guessing mid-gap is 31% off. That passed our mark. It gave no value for 2 more. For impurities of all sorts it missed our pass mark in Ge, since it lacked over a fifth of the levels and it often mistook the change from one guest to another: 30 levels were 23% of the gap off on average, and mostly too high. The tests of the method as it's run here weren't blind: the calculation, and our rules for which values count, were refined after results on those cases had been seen, though nothing was fitted to them."}, "values": {"host_band_gap_eV": 0.47, "stable_charges": [0, -1, -2], "further_charges_may_be_stable": true, "transition_levels": [{"charges": "0/-1", "rests_on": "a hydrogen-like model with r²SCAN's band mass", "above_valence_band_eV": 0.0, "below_conduction_band_eV": 0.47, "kind": "shallow acceptor"}, {"charges": "-1/-2", "rests_on": "a hydrogen-like model with r²SCAN's band mass", "above_valence_band_eV": 0.0, "below_conduction_band_eV": 0.47, "kind": "shallow acceptor"}]}, "second_code": {"method": "For a random sample, VASP repeated this study in DD-RSH-CAM with its own PAW files, from the same structures of r²SCAN's, which it relaxed. It shares the host's gap, the step from the supercell's k-point to the valence-band top, the permittivity and r²SCAN's changes in a larger supercell. It tried only the spins that r²SCAN had, and made no search for a lower state.", "result": "Neither code has a settled deep level."}}}, "agreement": "The functionals r²SCAN+rVV10, HSE06 and DD-RSH-CAM agree that this defect can turn negative (an acceptor level), and that it is stable at a charge of 0, −1 and −2. A level counts here however deep it is, and needn't dope the crystal. Further charges may be stable in each. Of the levels that can be compared, (0/−1) differs most: r²SCAN+rVV10, HSE06 and DD-RSH-CAM make it shallow by the same hydrogen-like model, and differ by under 1% of the gap. These results aren't independent: the hybrids start from r²SCAN+rVV10's structures and spins, or from each other's, and try no other charge, and r²SCAN+rVV10 takes HSE06's band edges.", "formation_energy_from_the_elements_in_mid_gap": {"about": "The guest comes from its element at 0 K, and any atom that it replaces returns to its own, so no compound limits their chemical potentials. The Fermi level is in the middle of HSE06's gap, and each method has its own lowest charge there. The elements have r²SCAN's structures and magnetic orders in each method, but for weak moments and moves worth under 0.05 eV, and any change that r²SCAN found in a larger supercell is added in each. Unless it's noted otherwise, the r²SCAN and rev-vdW-DF2 values are VASP's, shifted by our DFT code's difference from it on single points in r²SCAN. The HSE06 value comes from the same code and supercells as its levels, with no dispersion forces. The rev-vdW-DF2 value comes from single points in VASP on r²SCAN's structures and spins, at each charge within 0.5 eV of the lowest in r²SCAN. HSE06's and rev-vdW-DF2's formation energies haven't been checked against measurements.", "r²SCAN+rVV10": {"program": "VASP, shifted towards our DFT code", "charge": -2, "energy_eV": -1.4}, "HSE06": {"program": "our DFT code", "charge": -2, "energy_eV": -1.44, "by_charge_with_fermi_level_at_valence_band_top_eV": {"−2": -0.8}}, "rev-vdW-DF2": {"program": "VASP, shifted towards our DFT code", "charge": -2, "energy_eV": -1.16}, "agreement": {"on_the_sign": "they agree", "spread_eV": 0.28, "spread_as_percent_of_the_mean_size": 21}}, "explaining_quantities": {"about": "These are for the first supercell, and the charges that came out stable, except those whose energy is only an estimate. Each functional relaxes from the last one's structure, and stops once it's predicted to gain under 8 meV more (16 in r²SCAN, after its first step), so distances may be a few hundredths of an Å off its own minimum, or still the last one's. One k-point can split bonds that should be equal, by as much as 6% for a soft centre in a narrow gap, and so a splitting of that size doesn't show a real distortion. A guest's move off its site may be false too. Orbitals are Kohn–Sham ones at the supercell's one k-point, which misses the band edges, and count from that functional's own valence-band top with no correction for the cell's charge, so they aren't transition levels. The nearest atoms needn't all be bonded.", "host_band_edges_on_r²SCAN+rVV10's_structure_with_the_mean_potentials_aligned": {"r²SCAN+rVV10": {"valence_band_top_eV": 0.0, "conduction_band_bottom_eV": 0.44}, "HSE06": {"valence_band_top_eV": -0.16, "conduction_band_bottom_eV": 0.44}}, "host_static_permittivity_in_r²SCAN_principal_values": [27.1, 157.0, 159.9], "r²SCAN+rVV10": {"moments_and_shares": "within VASP's atomic spheres", "nearest_atoms_of_the_replaced_atom_Å": {"Te": [2.98, 3.01, 3.02, 3.19, 3.2, 3.22]}, "by_charge": {"-2": {"no_atom_moved_in_this_functional": true, "nearest_atoms_Å": {"Te": [2.91, 2.93, 2.98, 3.21, 3.25, 3.28]}, "guest_off_its_site_Å": 0.08, "largest_move_of_a_host_atom_Å": 0.1, "the_cell's_moment_μB": 0, "highest_filled_orbital": {"eV": -0.22, "percent_on_the_guest": 0}, "lowest_empty_orbital": {"eV": 0.72, "percent_on_the_guest": 0}}}}, "HSE06": {"moments_and_shares": "Hirshfeld's and Voronoi's, in our DFT code", "nearest_atoms_of_the_replaced_atom_Å": {"Te": [2.96, 2.99, 3.0, 3.18, 3.2, 3.21]}, "by_charge": {"-2": {"nearest_atoms_Å": {"Te": [2.9, 2.92, 2.95, 3.21, 3.25, 3.29]}, "guest_off_its_site_Å": 0.1, "largest_move_of_a_host_atom_Å": 0.11, "the_cell's_moment_μB": 0, "highest_filled_orbital": {"eV": -0.22, "percent_on_the_guest": 0}, "lowest_empty_orbital": {"eV": 0.99, "percent_on_the_guest": 1}}}}, "DD-RSH-CAM": {"moments_and_shares": "Hirshfeld's and Voronoi's, in our DFT code", "nearest_atoms_of_the_replaced_atom_Å": {"Te": [2.97, 3.0, 3.01, 3.19, 3.2, 3.22]}, "by_charge": {"-2": {"nearest_atoms_Å": {"Te": [2.9, 2.92, 2.96, 3.21, 3.24, 3.29]}, "guest_off_its_site_Å": 0.09, "largest_move_of_a_host_atom_Å": 0.1, "the_cell's_moment_μB": 0, "highest_filled_orbital": {"eV": -0.23, "percent_on_the_guest": 1}, "lowest_empty_orbital": {"eV": 0.81, "percent_on_the_guest": 1}}}}}, "structure": {"host": {"relaxed_in": "r²SCAN+rVV10", "relaxed_by": "our DFT code", "cell": {"a": 7.526, "b": 4.339, "c": 10.692, "beta": 103.61}, "sites": [["Bi", "2m", 0.3967, 0, 0.1951], ["Sb", "2n", 0.1013, 0.5, 0.8084], ["Te", "1a", 0, 0, 0], ["Te", "1e", 0.5, 0.5, 0], ["Te", "2m", 0.2064, 0, 0.646], ["Te", "2n", 0.2771, 0.5, 0.3604]], "starting_structure": "an ordered model of a disordered alloy, made by putting other elements into a structure from the Materials Project or the Crystallography Open Database and relaxing it with the learned potential PET-OMat"}, "defect_in_r²SCAN+rVV10": {"supercell_vectors_Å": [[-7.526, 8.678, 0.004], [5.016, 4.339, 10.388], [2.51, 8.678, -10.393]], "the_16_nearest_atoms_from_the_guest_by_charge_Å": {"-2": [["Te", 1.17, -2.13, -1.6], ["Te", 1.16, 2.21, -1.55], ["Te", -2.47, 0.02, -1.68], ["Te", -1.24, -2.11, 2.07], ["Te", -1.21, 2.19, 2.08], ["Te", 2.54, 0.05, 2.08], ["Sb", 0.06, -4.24, 0.02], ["Bi", -3.7, -2.09, 0.01], ["Bi", -3.7, 2.13, -0.01], ["Sb", 0.03, 4.31, 0.03], ["Bi", 3.73, -2.17, 0.0], ["Bi", 3.72, 2.2, 0.02], ["Sb", -2.45, 0.04, 4.01], ["Bi", 1.29, -2.13, 4.09], ["Bi", 1.27, 2.22, 4.1], ["Te", 2.48, 0.06, -4.54]]}}}, "notes": {"on all the methods": ["Charges from 0 to −2 were calculated, in a supercell of 50 atoms whose images lie 11.5 Å apart. There, at one mean-value k-point, away from Γ, VASP relaxed 25 defect structures with PBEsol, and then, with r²SCAN+rVV10, the best at each charge that the defect held. A relaxation stops, often at its first step in the second functional, once it is predicted to gain under 4 meV more in the first or 8 meV in the second (16 after its first step), and that gain is counted. One that runs out of steps may have up to 50 meV left. The size correction (after Kumagai and Oba) uses a static permittivity of 27 to 160 by axis. Across a direct gap of only 0.47 eV that permittivity may be too large, and so the correction too small. It may also be unconverged. Of the structures in PBEsol, 4 began from random distortions, at a charge of −2. Where PBEsol left other forms near the best there, the lowest few were relaxed in r²SCAN+rVV10 too. That stage found no clearly lower state that is counted. Since the first supercell's size can decide between close structures, one more of them, at a charge of −2, was relaxed in r²SCAN+rVV10 in a larger one too. No clearly lower state came of that.", "No run was made at a positive charge, since the search stops where PBEsol shows no level of the defect's own for more holes, so such a state isn't ruled out.", "Only the nearest neighbours are listed, so longer bonds may be left out.", "Every value leaves out spin–orbit coupling, which in r²SCAN+rVV10 narrows the host's gap by 0.35 eV (78%).", "The host was relaxed with its symmetry kept. On a coarser k-mesh that both codes took, VASP's gap with the supercell's PAW files differs from our DFT code's in HSE06 by −0.069 eV (−11.4%), and in DD-RSH-CAM by −0.055 eV (−11.9%). The conduction-band bottom is set by our DFT code's gap, so depths below it from VASP's cells would change by as much against VASP's own.", "DD-RSH-CAM's share of exact exchange comes from the electronic permittivity in r²SCAN, and wasn't made self-consistent. Fitted to the screening in the random-phase approximation on r²SCAN's bands, its inverse range is 1.17 Å⁻¹.", "Spin–orbit coupling closes the host's gap in r²SCAN, or nearly does, and may invert its bands, so that gap's change may understate how far the edges move.", "The search can still miss a lower structure. In 91 settled defects of a random sample, twelve further random starting structures at each charge that they held lowered the least energy at some Fermi level by over 0.1 eV in 11, in r²SCAN's first supercell. The median of those falls was 0.4 eV (17% of the gap), and the largest 1.9 eV. Counting unstable charges too, 27 of 424 states fell by over 0.1 eV. This record's values include no such further random structures.", "To scale any error here, 0.1 eV is 17% of this crystal's gap in HSE06. The tests and other runs of ours that the methods' notes cite mostly used earlier builds of the programs."], "on r²SCAN+rVV10": ["Aligned by the mean electrostatic potential, HSE06's valence-band top lies 0.16 eV below r²SCAN+rVV10's, and its conduction-band bottom 0.01 eV above r²SCAN+rVV10's, whose gap is 0.44 eV with the supercell's settings. Unless it is said below, a deep level stays put while those edges move, so its depth changes by that edge's shift.", "With r²SCAN+rVV10, VASP also relaxed the states that are stable or nearly so in a larger supercell, of 100 atoms whose images lie 15.1 Å apart, and corrected them likewise. That changed their energies by +0.10 eV at −2. In that cell they and the perfect crystal were last relaxed with four k-points in place of one, which by itself changed their energies by up to 0.02 eV. The results include those changes, while the structures are the first cell's. Any other charge takes the change of the nearest one that was repeated. Counting from the valence-band top, the first cell alone gave (0/−1) shallow, under 0.01 eV from the valence-band top by a hydrogen-like model; (−1/−2) shallow, under 0.01 eV from the valence-band top by a hydrogen-like model. A still larger cell might move the formation energy by up to as much again, either way.", "The level (0/−1) is shallow: no deeper state of its hole was found by a search that began in PBEsol, and a hydrogen-like model with a calculated band mass of 0.17 free-electron masses binds it by under 0.01 eV. The level (−1/−2) is shallow: no deeper state of its hole was found by a search that began in PBEsol, and a hydrogen-like model with a calculated band mass of 0.17 free-electron masses binds it by under 0.01 eV.", "At a charge of −2, it has 6 Te at 2.91 to 3.28 Å, where Sb had 6 Te at 2.99 to 3.21 Å.", "At a charge of 0 it or the atoms near it can rearrange, but the best such structure that was found misses being stable by 0.66 eV where it comes nearest: it has 6 Te at 2.85 to 3.37 Å, where Sb had 6 Te at 2.99 to 3.21 Å, and lies 0.5 Å off the site, and 2 Te atoms have moved 0.7 to 0.8 Å towards the defect's site, and two Te have formed a bond of 2.83 Å.", "These energies put the crystal 2 meV per atom above its competing phases of other formulas, which is within the functional's error, so it is taken as level with them, which narrows the chemical potentials' range or fixes them.", "With the Fermi level less than 0.28 eV below the conduction-band bottom its energy is below zero, so it would form until it had pushed the Fermi level back.", "The chemical potentials rest on energies at 0 K in r²SCAN+rVV10, by our DFT code, of the elements, the host and any competing phases, each relaxed within its symmetry and searched for lower magnetic states in small cells. Those phases were picked from lists of known and predicted crystals by earlier calculations and learned potentials' estimates, so one may have been missed. Unmeasured cells that seem to be only the host with a little of the guest weren't counted."], "on HSE06": ["Our DFT code then relaxed the perfect cell and three of the defect's structures in HSE06, on the same lattice but without dispersion forces. The perfect cell's atoms moved by up to 0.05 Å, which gained 0.05 eV, and the defect's structures were given the same moves beforehand. The valence-band top and the gap of 0.63 eV are HSE06's by our DFT code for the crystal's own cell, whose atoms were relaxed likewise, but on a k-mesh and with its symmetry kept. That widened the gap by 0.03 eV.", "At each structure's end our DFT code searched for a lower electronic state, with the net spin free. The atoms were held in that search, so it can miss a state that is lower only once they have moved. For the states that count it found none more than 0.03 eV lower.", "With r²SCAN+rVV10, VASP also relaxed the states that are stable or nearly so in a larger supercell, of 100 atoms whose images lie 15.1 Å apart, and corrected them likewise. That changed their energies by +0.10 eV at −2. In that cell they and the perfect crystal were last relaxed with four k-points in place of one, which by itself changed their energies by up to 0.02 eV. HSE06 wasn't run in that cell, and its energies at those charges are given the same changes. Any other charge takes the change of the nearest one that was repeated.", "As the Fermi level rises through the gap, the defect's charge goes from 0 to −1, then −2. (0/−1) is shallow: no deeper state of its hole was found, and a hydrogen-like model with a calculated band mass of 0.17 free-electron masses binds it by under 0.01 eV. (−1/−2) is shallow: no deeper state of its hole was found, and a hydrogen-like model with a calculated band mass of 0.17 free-electron masses binds it by under 0.01 eV. No positive state was found to be stable in the gap.", "Counting from the valence-band top, the study from r²SCAN+rVV10's energies, in HSE06's gap of 0.60 eV on r²SCAN's structure, has (0/−1) shallow, under 0.01 eV from the valence-band top by a hydrogen-like model; (−1/−2) shallow, under 0.01 eV from the valence-band top by a hydrogen-like model.", "At a charge of −2, it has 6 Te at 2.90 to 3.29 Å, where Sb had 6 Te at 2.96 to 3.20 Å.", "At a charge of 0 it can rearrange, but the best such structure that was found misses being stable by 0.45 eV where it comes nearest: it has 6 Te at 2.86 to 3.40 Å, where Sb had 6 Te at 2.96 to 3.20 Å, and lies 0.5 Å off the site, and 2 Te atoms have moved 0.7 to 0.8 Å towards the defect's site, and two Te have formed a bond of 2.78 Å.", "In HSE06 some of the charge is in a band at a charge of −1, so that state is left out.", "The defect's own relaxation in HSE06 gained 0.04 eV at 0 and 0.01 eV at −2.", "These further numbers aren't settled. A state at a charge of −1 isn't counted, since some of the charge is in a band. If it is counted, then by HSE06's own states, at 0, −1 and −2, (−1/−2) lies 0.11 eV inside the valence band. The energy of so spread a hole depends on the cell. At its one k-point, the perfect crystal's highest filled level lies 0.21 eV below the valence-band top, and the hole gains up to 0.08 eV by exchange with itself.", "A shallow level's depth isn't the hybrid's own, since the model takes the mass and permittivity that the study in r²SCAN used."], "on DD-RSH-CAM": ["Our DFT code then relaxed the perfect cell and three of the defect's structures in DD-RSH-CAM, on the same lattice but without dispersion forces. The perfect cell's atoms moved by up to 0.02 Å, which gained 0.00 eV, and the defect's structures were given the same moves beforehand. The valence-band top and the gap of 0.47 eV are DD-RSH-CAM's by our DFT code for the crystal's own cell, whose atoms were relaxed likewise, but on a k-mesh and with its symmetry kept. That widened the gap by 0.01 eV. DD-RSH-CAM's share of exact exchange falls from 100% at short range to 3% at long range, which is the inverse of the crystal's electronic permittivity, and is half way between at 0.4 Å.", "At each structure's end our DFT code searched for a lower electronic state, with the net spin free. The atoms were held in that search, so it can miss a state that is lower only once they have moved. For the states that count it found none more than 0.03 eV lower.", "With r²SCAN+rVV10, VASP also relaxed the states that are stable or nearly so in a larger supercell, of 100 atoms whose images lie 15.1 Å apart, and corrected them likewise. That changed their energies by +0.10 eV at −2. In that cell they and the perfect crystal were last relaxed with four k-points in place of one, which by itself changed their energies by up to 0.02 eV. DD-RSH-CAM wasn't run in that cell, and its energies at those charges are given the same changes. Any other charge takes the change of the nearest one that was repeated.", "As the Fermi level rises through the gap, the defect's charge goes from 0 to −1, then −2. (0/−1) is shallow: no deeper state of its hole was found, and a hydrogen-like model with a calculated band mass of 0.17 free-electron masses binds it by under 0.01 eV. (−1/−2) is shallow: no deeper state of its hole was found, and a hydrogen-like model with a calculated band mass of 0.17 free-electron masses binds it by under 0.01 eV. No positive state was found to be stable in the gap.", "Counting from the valence-band top, the study from r²SCAN+rVV10's energies, in HSE06's gap of 0.6 eV, has (0/−1) shallow, under 0.01 eV from the valence-band top by a hydrogen-like model; (−1/−2) shallow, under 0.01 eV from the valence-band top by a hydrogen-like model.", "At a charge of −2, it has 6 Te at 2.90 to 3.29 Å, where Sb had 6 Te at 2.98 to 3.21 Å.", "At a charge of 0 it can rearrange, but the best such structure that was found misses being stable by 0.72 eV where it comes nearest: it has 6 Te at 2.85 to 3.40 Å, where Sb had 6 Te at 2.98 to 3.21 Å, and lies 0.5 Å off the site, and 2 Te atoms have moved 0.7 to 0.8 Å towards the defect's site, and two Te have formed a bond of 2.79 Å.", "In DD-RSH-CAM some of the charge is in a band at a charge of −1, so that state is left out.", "The defect's own relaxation in DD-RSH-CAM gained 0.02 eV at 0 and 0.01 eV at −2.", "These further numbers aren't settled. A state at a charge of −1 isn't counted, since some of the charge is in a band. If it is counted, then by DD-RSH-CAM's own states, at 0, −1 and −2, (−1/−2) lies 0.15 eV inside the valence band. The energy of so spread a hole depends on the cell. At its one k-point, the perfect crystal's highest filled level lies 0.23 eV below the valence-band top, and the hole gains up to 0.06 eV by exchange with itself.", "A shallow level's depth isn't the hybrid's own, since the model takes the mass and permittivity that the study in r²SCAN used."]}, "run_times": ["HSE06 single point, with a search for lower states, in our DFT code (50 atoms): 288 s on 8 vCPUs (AMD EPYC).", "HSE06 relaxation, with a search for lower states, in our DFT code, 4 runs (50 atoms): 207 to 659 s each on 8 vCPUs (AMD EPYC, Intel Xeon).", "HSE06 band edges of the host in our DFT code (10 atoms): 12 s on 16 vCPUs (AMD EPYC).", "HSE06 relaxation of the host's own cell in our DFT code (10 atoms): 47 s on 8 vCPUs (AMD EPYC).", "HSE06 band edges of the host in our DFT code (10 atoms): 24 s on 8 vCPUs (AMD EPYC).", "DD-RSH-CAM single point, with a search for lower states, in our DFT code (50 atoms): 388 s on 8 vCPUs (AMD EPYC).", "DD-RSH-CAM relaxation, with a search for lower states, in our DFT code, 4 runs (50 atoms): 279 to 624 s each on 8 vCPUs (AMD EPYC, Intel Xeon).", "DD-RSH-CAM band edges of the host in our DFT code (10 atoms): 14 s on 16 vCPUs (AMD EPYC).", "DD-RSH-CAM relaxation of the host's own cell in our DFT code (10 atoms): 58 s on 8 vCPUs (AMD EPYC).", "DD-RSH-CAM band edges of the host in our DFT code (10 atoms): 74 s on 8 vCPUs (Intel Xeon).", "HSE06 single point of a reference in our DFT code, 2 runs (1 to 2 atoms): 7 to 18 s each on 8 vCPUs (AMD EPYC).", "r²SCAN+rVV10 single point, with a search for lower states, in our DFT code, 2 runs (50 atoms): 63 to 172 s each on 8 vCPUs (Intel Xeon).", "r²SCAN+rVV10 single point of a reference in our DFT code, 2 runs (1 to 2 atoms): 6 to 7 s each on 8 vCPUs (Intel Xeon)."]}